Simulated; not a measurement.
{"formula": "Y8SiTe4Se3", "space_group": "R-3m", "property": "relaxed structure and formation energy", "method": {"name": "r²SCAN+rVV10", "program": "dft"}, "notes": ["A learned potential took the relaxation's first steps, and DFT finished it. No distortion of lower symmetry was looked for, except any that an order of spins or orbitals brings, so the crystal may be unstable against one.", "The values with spin–orbit coupling rest on a further run, with no atom moved. All the others leave it out.", "The hull is built from a list of measured and predicted phases of these elements, in the same method. Most of those were relaxed by a learned potential and then loosely by DFT, which in a few left the potential's cell as it was.", "In our tests the cohesive energies of 22 transition metals missed by 0.4 eV per atom on average, and a compound carries its elements' errors in proportion.", "The states at the Fermi level are averaged over about 0.1 eV.", "A label such as Y1 counts that element's sites, in the structure's order.", "The formation energy is relative to hcp Y (ferromagnetic in r²SCAN+rVV10, unlike the real metal; the moments lower that metal by about 40 meV per Y atom), diamond Si, trigonal Te and trigonal Se.", "Our list of phases has no other structure of this formula, so none was compared."], "structure": {"cell": {"a": 8.347, "c": 21.091}, "sites": [["Y", "6c", 0, 0, 0.2608], ["Y", "18h", 0.1615, 0.8385, 0.0719], ["Si", "3a", 0, 0, 0], ["Te", "3b", 0, 0, 0.5], ["Te", "9d", 0.5, 0, 0.5], ["Se", "9e", 0.5, 0, 0]], "relaxed_in": "r²SCAN+rVV10", "before_relaxation": {"source": "a calculated one from the Alexandria database", "space_group": "R-3m", "cell": {"a": 8.393, "c": 21.217}, "sites": [["Y", "6c", 0, 0, 0.2609], ["Y", "18h", 0.1615, 0.8385, 0.0719], ["Si", "3a", 0, 0, 0], ["Te", "3b", 0, 0, 0.5], ["Te", "9d", 0.5, 0, 0.5], ["Se", "9e", 0.5, 0, 0]]}}, "values": {"formation_energy_eV_per_atom": -1.726, "energy_above_hull_meV_per_atom": 12, "cohesive_energy_eV_per_atom": 5.33, "band_gap_eV": 0.0, "states_at_fermi_level_per_eV_per_atom": 0.39, "unenhanced_sommerfeld_coefficient_mJ_per_K2_per_mol_of_atoms": 0.93, "density_g_per_cm3": 5.82, "volume_Å3_per_atom": 26.51, "magnetic_order": "none", "formation_energy_with_spin_orbit_eV_per_atom": -1.721, "band_gap_with_spin_orbit_eV": 0.0, "states_at_fermi_level_with_spin_orbit_per_eV_per_atom": 0.4, "dimensions_of_bonding": 3, "is_polar": false, "nearest_neighbours_Å": {"Y–Si": 2.78, "Y–Se": 2.85, "Y–Te": 3.1}, "neighbours": {"Y1": "3 Se at 2.85 Å and 3 Te at 3.12 Å [YSe₃Te₃ octahedron, angles 84 to 94°]", "Y2": "1 Si at 2.78 Å, 2 Se at 2.88 Å and 3 Te (2 at 3.10 and 1 at 3.19 Å)", "Si": "6 Y at 2.78 Å [octahedron, angles 87 to 93°]", "Te1": "6 Y at 3.19 Å", "Te2": "6 Y (4 at 3.10 and 2 at 3.12 Å)", "Se": "6 Y (2 at 2.85 and 4 at 2.88 Å)"}, "shortest_distances_of_other_pairs_Å": {"Y–Y": 3.83}, "lowest_mixture_of_other_formulas": [{"formula": "Y6SiTe3Se2", "space_group": "C2/m", "share_of_atoms": 0.75, "formation_energy_eV_per_atom": -1.702, "structure_is_from": "Alexandria"}, {"formula": "Y2TeSe", "space_group": "P6_3/mmc", "share_of_atoms": 0.25, "formation_energy_eV_per_atom": -1.85, "structure_is_by_analogy": true}], "energy_above_that_mixture_meV_per_atom": 12}, "notes_on_the_results": {"notes": ["Through its 3 Te and 3 Se, Y1 shares edges with 12 Y, and corners with 6 Y (Y–Se/Te–Y 180°). Through its 3 Te and 2 Se, Y2 shares edges with 8 Y, and corners with 9 Y (Y–Se/Te–Y 81 to 180°). That count leaves out Si.", "No lower state came from starting with parallel spins."], "on_the_method": {"known_error": "On compounds with a large volume per atom in our tests, it missed measured formation enthalpies by 0.06 eV per atom and volumes by 1.7% on average. Its competing phases and elements may have used any of our builds. Put on one zero, their energies agreed within 0.13 meV per atom in nine of ten, but about one magnetic run in fifty ended in another state."}}, "run_times": {"relaxation_and_ground_state": ["The learned potential PET-MAD, first guess at the structure, which DFT may not use (16 atoms): 19 s on 4 vCPUs (AMD EPYC).", "r²SCAN+rVV10 single point, 2 runs (16 atoms): 17 s (108 k-points, light settings) and 20 s (3×3×3 k-mesh, spin-polarised) on 4 vCPUs (AMD EPYC).", "r²SCAN+rVV10 single point, 3 runs (16 atoms): from 10 s (108 k-points, spin-polarised, light settings) to 18 s (8×8×8 k-mesh) on 16 vCPUs (AMD EPYC), summing to 45 s.", "r²SCAN+rVV10 relaxation (16 atoms, 98 k-points, 5 steps): 10 s on 16 vCPUs (AMD EPYC).", "r²SCAN+rVV10 single point with band energies (16 atoms, 5×5×5 k-mesh, bands at 65 k-points): 17 s on 16 vCPUs (AMD EPYC).", "r²SCAN+rVV10 single point with density of states (16 atoms, 4×4×4 k-mesh, 8×8×8 k-mesh for the density of states): 12 s on 16 vCPUs (AMD EPYC).", "r²SCAN+rVV10+SOC single point with density of states (16 atoms, 4×4×4 k-mesh, 8×8×8 k-mesh for the density of states): 39 s on 16 vCPUs (AMD EPYC).", "Together these used 37 vCPU-minutes."]}}